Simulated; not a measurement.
{"formula": "RaPt2S4", "space_group": "P2_1/m", "property": "electric field gradients and quadrupole couplings", "method": {"name": "r²SCAN", "program": "dft", "known_error": "In our tests on 74 crystals, 83 quadrupole couplings of various elements lay typically 10% from the measured ones, and within 25% four times in five, though small ones can be far off."}, "notes": ["The gradients are for atoms at rest. Vzz is the tensor's principal value of largest size. A coupling is the size of eQVzz/h, for the isotope's tabulated quadrupole moment Q (Stone, IAEA, INDC(NDS)-0833, 2021). A site's number counts its element's sites in the structure's order.", "Spin–orbit coupling is left out, which can move the gradients at and beside Pt. In our tests it moved some heavy elements' by next to nothing, and Bi's in Bi₂Se₃ by over half.", "We haven't compared a gradient at Ra with measurement, so the known error doesn't cover it.", "The remaining notes are on the crystal's structure and ground state.", "Nearly all the compounds of Ra from which the hull is built are copies of like elements' compounds, so a missing competing phase is likelier than usual.", "The gap in r²SCAN is typically 20 to 30% too narrow, by our tests."], "caution": "Some of these results are doubtful; see the notes after them.", "structure": {"cell": {"a": 6.939, "b": 6.956, "c": 7.227, "beta": 110.5}, "sites": [["Ra", "2e", 0.2737, 0.25, 0.4901], ["Pt", "2a", 0, 0, 0], ["Pt", "2e", 0.5086, 0.25, 0.0057], ["S", "2e", 0.0123, 0.25, 0.7901], ["S", "2e", 0.7829, 0.25, 0.5098], ["S", "4f", 0.3599, 0.4974, 0.1267]], "relaxed_in": "r²SCAN", "starting_structure": "a guess, made by putting other elements into another crystal's structure, with its cell estimated from like compounds, by learned potentials and a fit to DFT's volumes"}, "values": {"sites": {"Ra": {"Vzz_1e21_V_per_m2": -6.68, "asymmetry": 0.04}, "Pt1": {"Vzz_1e21_V_per_m2": null}, "Pt2": {"Vzz_1e21_V_per_m2": null}, "S1": {"Vzz_1e21_V_per_m2": 16.7, "asymmetry": 0.79, "Vzz_axis": "towards a neighbouring S", "isotope": "33S", "quadrupole_coupling_size_MHz": 28.0, "highest_NQR_line_MHz": 15.4}, "S2": {"Vzz_1e21_V_per_m2": 26.3, "asymmetry": 0.07, "Vzz_axis": "towards a neighbouring S", "isotope": "33S", "quadrupole_coupling_size_MHz": 44.1, "highest_NQR_line_MHz": 22.1}, "S3": {"Vzz_1e21_V_per_m2": -8.22, "asymmetry": 0.58, "Vzz_axis": "at 66° to its shortest bond (to Pt)", "isotope": "33S", "quadrupole_coupling_size_MHz": 13.8, "highest_NQR_line_MHz": 7.27}}}, "ground_state": {"method": "r²SCAN", "program": "dft", "energy_above_hull_meV_per_atom": 0, "magnetic_order": "none"}, "notes_on_the_results": {"notes": ["In 10²¹ V/m², Vzz comes out as +19.7 (asymmetry 0.43) at Pt1 and +18.9 (asymmetry 0.54) at Pt2. That isn't given as a value, since it's what is left of large parts that cancel, on which our codes have disagreed.", "By Löwdin's projections, S1's p orbital along the axis of Vzz holds 1.12 electrons, and the two across it 1.56 each on average; S2's p orbital along the axis of Vzz holds 1.04 electrons, and the two across it 1.73 each on average; S3's p orbital along the axis of Vzz holds 1.64 electrons, and the two across it 1.45 each on average. These counts move charge from anions to cations, so they compare only between sites with like neighbours, and to about 0.03 electron. In our tests such counts followed large changes of a gradient, but not always those of about 10%."]}, "run_times": {"this_property": ["r²SCAN single point with electric field gradients (14 atoms, 120 k-points): 53 s on 4 vCPUs (Intel Xeon).", "r²SCAN single point (14 atoms, 120 k-points): 60 s on 4 vCPUs (Intel Xeon).", "Together these used 7.5 vCPU-minutes."]}}